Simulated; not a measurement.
{"formula": "Ba2YIrO6", "space_group": "Fm-3m", "property": "band gap", "method": {"name": "HSE06, without phonons or spin–orbit coupling", "program": "dft", "known_error": "In our one test on a magnet of a 4d or 5d metal HSE06's gap was about 2 eV wider than the measured one, and in 44 magnetic insulators of 3d metals it missed by 0.7 eV on average."}, "notes": ["The least direct gap is taken within one spin.", "HSE06's band edges were sought on its k-mesh, at points where the ground state's bands lie at or near their edges, and where its own levels pointed to a narrower gap. So a place that symmetry doesn't fix is usually taken from those bands, and is only rough.", "HSE06 with spin–orbit coupling isn't set up here for magnets.", "Spin–orbit coupling, which is left out, may change this gap.", "Coordinates of k are in the reciprocal axes of the conventional cell.", "The remaining notes are on the crystal's structure and ground state.", "Without a U, r²SCAN can turn an insulating oxide or halide with moments into a metal.", "The magnetic orders were compared without spin–orbit coupling, which is strong on Ir, and can change which is lowest.", "r²SCAN can give a metal moments that are too large, or that the real one lacks, and can choose the wrong order."], "caution": "Some of these results are doubtful; see the notes after them.", "structure": {"cell": {"a": 8.355}, "sites": [["Ba", "8c", 0.25, 0.25, 0.25], ["Y", "4a", 0, 0, 0], ["Ir", "4b", 0.5, 0.5, 0.5], ["O", "24e", 0.2649, 0, 0]], "relaxed_in": "r²SCAN", "starting_structure": "a calculated one from the Materials Project"}, "values": {"band_gap_eV": 0.83, "gap_type": "indirect", "valence_top_at": "near k = (0.6, 0.6, 0.2)", "conduction_bottom_at": "Γ", "least_direct_gap_eV": 1.25, "least_direct_gap_at": "near k = (0.4, 0.4, 0)", "band_gap_with_spin_orbit_eV": null}, "ground_state": {"method": "r²SCAN", "program": "dft", "energy_above_hull_meV_per_atom": 0, "band_gap_eV": 0.0, "band_gap_with_spin_orbit_eV": 0.0, "magnetic_order": "ferromagnetic"}, "notes_on_the_results": {"notes": ["Both edges belong to the minority spin.", "HSE06's state is the lower of two that were found with the d or f orbitals filled differently, by 21 meV per atom.", "HSE06 can hold up moments and open a false gap in a compound of a 4d or 5d metal that is really a metal, as many ruthenates and molybdates are.", "The structure was relaxed as a metal's, since r²SCAN leaves it no gap.", "The remaining notes are on the crystal's structure and ground state.", "The Ir ions lie on a symmetry axis and, by a rough count from the net moment, may have their d level partly filled. Uniform strains that split it led to no clearly lower state, but no run started from a Jahn–Teller distortion that alternates from ion to ion. So r²SCAN could have missed a gap that needs such a distortion, or an order of the orbitals or charges.", "By the formula's charges, its Ir has four 5d electrons, and in an octahedron spin–orbit coupling usually leaves such an ion with no moment (J = 0). So the real crystal may well have no moments on Ir, and no order of them. In our tests K₂OsBr₆ and Ba₂YIrO₆ kept their moments even with the coupling, though both are really non-magnetic (Warzanowski et al., doi:10.1103/PhysRevB.108.125120, 2023; and Hammerath et al., arXiv:1707.06027, 2017)."]}, "run_times": {"this_property": ["HSE06 single point with band energies, 2 runs (10 atoms, 5×5×5 k-mesh, bands at 6 k-points, spin-polarised): 1.8 to 3.2 min each on 16 vCPUs (Intel Xeon).", "PBEsol+U single point, 4 runs (10 atoms, 16 k-points, spin-polarised): 5 to 8 s each on 4 vCPUs (Intel Xeon), summing to 25 s.", "PBEsol+U search for the lowest filling of the orbitals (10 atoms, 16 k-points, spin-polarised, light settings): 23 s on 4 vCPUs (AMD EPYC).", "Together these used 82 vCPU-minutes."]}}